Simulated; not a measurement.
{"formula": "Al2VF9", "space_group": "P-3m1", "property": "effective masses", "method": {"name": "r²SCAN+U without spin–orbit coupling or phonons, as the bare bands' conductivity masses, averaged over each edge's carriers at 300 K", "program": "The DFT code and BoltzTraP2 26.3.1"}, "notes": ["A carrier's mass is the harmonic mean over directions.", "The distance to the next band is the least at one k-point, among the states within 0.1 eV of the edge.", "The masses are averaged over magnetic domains.", "A density-of-states mass is that of one band with both spins which would hold as many carriers.", "The moments are held in their order, which a real crystal may have lost at 300 K. Another order, even of nearly the same energy, can halve or double a heavy mass.", "Values are capped at 50 mₑ. A heavier mass is only rough, and the interpolation's noise can make it far too light.", "These masses can depend strongly on the U, and with the same U two codes differed by a quarter in one of our tests. Real carriers in such a crystal may hop as small polarons, which are left out.", "The remaining notes are on the crystal's structure and ground state.", "In our tests on five chlorides and bromides, the gap in r²SCAN with a U was up to 1.5 eV too narrow. We have tested no fluoride, whose gap may be several eV too narrow.", "r²SCAN+U can choose the wrong magnetic order, or give one to a crystal that really has none."], "caution": "Some of these results are doubtful; see the notes after them.", "structure": {"cell": {"a": 5.207, "c": 6.418}, "sites": [["Al", "2d", "1/3", "2/3", 0.3427], ["V", "1a", 0, 0, 0], ["F", "3f", 0.5, 0, 0.5], ["F", "6i", 0.1723, 0.8277, 0.178]], "relaxed_in": "r²SCAN+U (U = 1 eV on V)", "starting_structure": "a calculated one, made by putting other elements into a structure from the Materials Project or the Crystallography Open Database and relaxing it with the learned potential PET-OMat"}, "values": {"electron_mass_mₑ": 25, "electron_masses_by_direction_mₑ": {"in the ab plane": 17, "along c": "over 50"}, "electron_density_of_states_mass_mₑ": 9.0, "effective_density_of_conduction_states_at_300_K_per_cm3": 6.8e+20, "conduction_bottom_at": "Γ", "distance_to_the_next_conduction_band_of_its_spin_eV": 1.96, "distance_to_the_conduction_bottom_of_the_other_spin_eV": 1.27, "hole_mass_mₑ": 15, "hole_masses_by_direction_mₑ": {"in the ab plane": 9.9, "along c": "over 50"}, "hole_density_of_states_mass_mₑ": 17, "effective_density_of_valence_states_at_300_K_per_cm3": 1.8e+21, "valence_top_at": "L", "distance_to_the_next_valence_band_of_its_spin_eV": 0.01, "distance_to_the_valence_top_of_the_other_spin_eV": 2.97}, "ground_state": {"method": "r²SCAN+U", "program": "dft", "energy_above_hull_meV_per_atom": 22, "magnetic_order": "ferromagnetic", "kind_of_order_is_decided_in_this_method": false}, "notes_on_the_results": {"notes": ["Electrons, whose edge lies at Γ: 17.2 mₑ in the ab plane and 190 along c, with a harmonic mean of 24.6. Their density-of-states mass, that of one band with both spins which would hold as many carriers as all their valleys do, is 9.02 mₑ. At the edge's own wavevector, the next band of its spin lies 2.42 eV higher. Among the states within 0.1 eV of the edge, that vertical distance falls to about 1.96 eV. The other spin's edge lies about 1.27 eV higher.", "Holes, whose edge lies at L: 9.90 mₑ in the ab plane and 470 along c, with a harmonic mean of 14.7. Their density-of-states mass, that of one band with both spins which would hold as many carriers as all their valleys do, is 17.0 mₑ. At the edge's own wavevector, the next band of its spin lies 0.17 eV lower. Among the states within 0.1 eV of the edge, that vertical distance falls to about 0.01 eV. The other spin's edge lies about 2.97 eV lower.", "HSE06 puts the valence top at M, so the holes' masses may differ from these.", "The gap of these bands, 1.78 eV, is well under HSE06's, 3.58, but HSE06 can overstate the gaps of such compounds, so either may be the nearer.", "The remaining notes are on the crystal's structure and ground state.", "The magnetic order is undecided, since the lowest states are too close to rank with confidence.", "The gap depends on the order: in r²SCAN+U and on the same k-points, another state, with opposed spins and no net moment, has a gap that is 0.10 eV wider."], "on_the_method": {"known_error": "We have no test on magnets or on bands as narrow as its electrons' and holes', whose masses depend strongly on the functional and the U, and whose real carriers often hop as small polarons."}}, "run_times": {"this_property": ["r²SCAN+U single point with band energies, 5 runs (12 atoms, 256 k-points, spin-polarised): from 12 s (bands at 1 k-point) to 24 s (bands at 320 k-points) on 16 vCPUs (AMD EPYC), summing to 87 s.", "BoltzTraP2, band interpolation and Boltzmann transport (12 atoms, 3 bands, 365 irreducible k-points): 5 s on 4 vCPUs (AMD EPYC).", "Together these used 24 vCPU-minutes."]}}